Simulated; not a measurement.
{"what": "The passage of one Mg atom through monolayer h-BN with a four-atom hole (one N and its three neighbours).", "series": ["Metals through monolayer h-BN with a four-atom hole (one N and its three neighbours) (the metal changes)", "Mg through openings in monolayer h-BN (the opening changes)"], "method": "Plane-wave PAW DFT in our DFT code, with a smooth cutoff about 510 eV, Gaussian smearing of 0.01 eV, a dipole correction and a search for lower electronic states at each minimum and top. Structures, and every value that names no other method, are from r²SCAN+rVV10 on Γ alone, at its own lattice constant. The values of HSE06+rVV10, rev-vdW-DF2, RPBE are single points at those structures, and not their own minima or saddles. HSE06's rVV10 has our DFT code's own fitted damping. RPBE has no dispersion. The periodic cell is neutral, with one guest, and the sheet free-standing, with no substrate, metal film or field. Energies are static, with no zero-point or thermal terms, and with collinear spin and no spin–orbit coupling.", "search": "The learned potential PET-MAD-S 1.6 proposed the structures: it dropped the atom on up to ten spots of each face (or of one, where they're alike) and put it at 16 random places in the sheet, all within 3.1 Å of the defect's middle, and relaxed 1 way through, of which 1 had its minima relaxed in DFT. The minima and tops given here were then relaxed in r²SCAN+rVV10, with every atom free and the cell fixed, the tops by a climbing elastic band. The atom was also dropped into the widest channel, and straight over the potential's best landing, in r²SCAN+rVV10 itself. The path is the lowest over all those hops, which may be joined through copies by symmetry. Hops that looked far lower than the highest weren't climbed. No path was tried on which the atom stays behind in place of one of the sheet's, so a lower route may exist.", "lab_check": "The barriers are unchecked, as we found no measured one for a metal's passage through a known opening. Against related measurements, mostly on supported sheets or bulk crystals, r²SCAN+rVV10 missed two of our marks. Taking a top under the free atom's energy plus 0.3 eV as passable, it gave 4 of 5 reported outcomes (3 of them inferred with DFT's help), but not the only one that was blocked, Au at bilayer silica. For K on graphene it gave a binding 46% (0.46 eV) stronger, and a height just over 7% lower, than those on graphite, against marks of 25% and 7%. It met our marks on 6 bond lengths in graphene's holes (1.2% off on average; 4 are EXAFS fits of N-doped carbon powders) and on adatoms' sites and magnetism (5 of 6 right, but not Co's site).", "known_errors": "The search can miss a lower path or minimum. A second one, with other random starts and twice the effort, moved 5 of 58 random cases' barriers by over 0.1 eV: one down by 0.4 eV (53%), and four up by 8 to 14%. Another learned potential led DFT to a barrier over 0.1 eV lower in 2 of 27 (by 4 to 5%), and to such a deeper minimum in 1 of 28 (by 7% of its binding). Cells about twice as large moved 10 barriers by 0.05 eV on average (1.5% of their mean, but 45% of the smallest), and their binding energies by up to 7%, though the cases that depend most on the k-mesh weren't among them. In 4 cases VASP, on the same structures, differed by up to 0.02 eV in the barrier (at most 8%) and up to 0.13 eV in the binding energy (29% of that one).", "definitions": "A minimum counts if the guest has pulled none of the sheet's atoms from its place and lies within 3.9 Å of the defect's axis, or else only where no other was found. A landing is the lowest such one that an atom dropped from that side relaxed into, which can lie within the sheet, or at which the proposed paths stopped at over 0.5 Å from the middle on that side, if the way from there has the same top. A barrier is the path's top over that landing, so it leaves out the energy to get away again afterwards. The binding energy is the free atom's and the empty sheet's, less that of the deepest minimum that counts, which needn't lie on the path. A height is over the sheet's middle plane, as that lies about the atom. The solid metal is hcp Mg.", "empty_sheet": {"cell": "B33N35", "unstrained_lattice_constant_A": 2.499, "faces_are_alike": true, "widest_straight_channel_radius_to_the_nuclei_A": 2.3, "buckling_A": 0.0, "cell_moment_muB": {"r²SCAN+rVV10": 0.0, "HSE06+rVV10": 0.0, "rev-vdW-DF2": 0.0, "RPBE": 0.0}, "highest_filled_and_lowest_empty_level_from_the_upper_vacuum_eV": {"r²SCAN+rVV10": [-5.93, -3.62], "HSE06+rVV10": [-6.51, -3.04]}, "about": "This is the lowest form that was found from starts near the plain cut. One whose atoms have hopped to other sites could be lower.", "largest_move_as_the_opening_relaxed_A": 0.48}, "free_atom_moment_muB": {"r²SCAN+rVV10": 0.0, "HSE06+rVV10": 0.0, "rev-vdW-DF2": 0.0, "RPBE": 0.0}, "outcome": "From above the atom relaxes as far as it does from below, so no barrier was found on the way in. What holds it back is the depth of its minimum. In r²SCAN+rVV10 the opening holds the atom 6.5 eV more tightly than the perfect sheet does, so getting away costs more than passing.", "energies": {"barrier_from_above_eV": {"r²SCAN+rVV10": 0.0}, "binding_energy_eV": {"r²SCAN+rVV10": 6.63, "HSE06+rVV10": 6.03, "rev-vdW-DF2": 5.21, "RPBE": 4.6}, "deepest_minimum_over_the_solid_metal_eV": {"r²SCAN+rVV10": -4.82}, "deepest_minimum_over_an_adatom_on_the_perfect_sheet_eV": {"r²SCAN+rVV10": -6.49, "HSE06+rVV10": -5.87, "rev-vdW-DF2": -5.06, "RPBE": -4.65}}, "agreement": {"binding_energy": "The 4 functionals span 2.03 eV (31% of r²SCAN+rVV10's value), and agree on the sign."}, "landing_from_above": {"height_A": -0.0, "nearest_neighbours_A": {"N": [2.15, 2.15]}, "guest_hirshfeld_moment_muB": 0.0, "guest_bader_charge_e": 1.76, "largest_move_of_a_sheet_atom_A": 0.5, "cell_moment_muB": {"r²SCAN+rVV10": 4.0, "HSE06+rVV10": 4.0, "rev-vdW-DF2": 4.0, "RPBE": 4.0}, "highest_filled_and_lowest_empty_level_from_the_upper_vacuum_eV": {"r²SCAN+rVV10": [-5.93, -5.49], "HSE06+rVV10": [-6.38, -5.41]}}, "structures": {"about": "Cartesian positions in Å, from r²SCAN+rVV10, of the guest and of 24 of the sheet's atoms about its way.", "cell": [[14.996, 0.0, 0.0], [-7.498, 12.987, 0.0], [0.0, 0.0, 14.0]], "empty": ["B -2.51 2.80 0.00", "N -1.40 1.83 0.00", "B 1.17 -3.57 0.00", "N 2.45 -4.28 0.00", "N 0.89 -2.13 0.00", "N 2.29 0.29 0.00", "B 0.00 2.41 0.00", "N 1.40 1.83 0.00", "N 0.00 4.07 0.00", "B 3.66 -3.52 0.00", "B 2.09 -1.20 0.00", "N 3.52 -2.03 0.00", "B 3.68 0.77 0.00", "B 2.51 2.80 0.00", "N 3.78 2.18 0.00", "N -2.45 -4.28 0.00", "N -3.52 -2.03 0.00", "B -3.68 0.77 0.00", "N -2.29 0.29 0.00", "N -3.78 2.18 0.00", "B -1.17 -3.57 0.00", "N 0.00 -4.37 0.00", "B -2.09 -1.20 0.00", "N -0.89 -2.12 0.00"], "landing_from_above": ["Mg 0.00 -0.44 0.00", "B -2.50 2.87 0.07", "N -1.25 2.22 0.23", "B 1.24 -3.58 -0.17", "N 2.49 -4.32 -0.15", "N 1.26 -2.15 -0.33", "N 2.44 -0.01 0.04", "B 0.00 2.85 -0.01", "N 1.25 2.23 -0.25", "N 0.00 4.32 -0.01", "B 3.75 -3.60 -0.11", "B 2.49 -1.43 -0.11", "N 3.75 -2.17 -0.07", "B 3.69 0.71 0.04", "B 2.50 2.87 -0.08", "N 3.75 2.15 0.02", "N -2.49 -4.32 0.15", "N -3.75 -2.17 0.07", "B -3.69 0.71 -0.03", "N -2.44 -0.01 -0.03", "N -3.75 2.15 -0.01", "B -1.24 -3.58 0.16", "N 0.00 -4.31 0.00", "B -2.49 -1.43 0.11", "N -1.26 -2.15 0.33"]}, "run_times": ["relaxation with r²SCAN+rVV10 in our DFT code (2 atoms): 4 s on 8 vCPUs (AMD EPYC).", "starting structures, relaxed by the learned potential PET-MAD-S 1.6 (68 atoms): 63 s on 4 vCPUs (AMD EPYC).", "r²SCAN+rVV10 relaxations in our DFT code, with searches for lower electronic states, 23 runs (68 to 69 atoms): 26 to 532 s each on 16 vCPUs (AMD EPYC).", "a search for resting places and paths, by the learned potential PET-MAD-S 1.6 (69 atoms): 159 s on 8 vCPUs (Intel Xeon).", "single points in our DFT code, with searches for lower electronic states, by r²SCAN+rVV10, rev-vdW-DF2, RPBE, 3 runs (1 to 69 atoms): 54 to 453 s each on 16 vCPUs (AMD EPYC, Intel Xeon).", "HSE06+rVV10 single point in our DFT code, started from r²SCAN+rVV10's, with searches for lower electronic states, 3 runs (1 to 69 atoms): 15 to 39 s each on one H200.", "r²SCAN+rVV10 relaxation of the solid metal in our DFT code (2 atoms): 10 s on 8 vCPUs (AMD EPYC)."]}